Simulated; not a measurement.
{"material": "amorphous Al₂Hf₂O₇ on AlGaAs₂", "family": "amorphous insulators on silicon, germanium and other cubic channels", "design": {"channel": "AlGaAs2", "host": "Hf", "guest": "Al", "share": 0.5, "nitrogen": 0}, "what": "one periodic stack of amorphous Al₂Hf₂O₇ and AlGaAs₂(001), with two interfaces", "formula": "Al50Ga24Hf26As40O103", "method": "A stack is periodic, with two abrupt interfaces on AlGaAs₂(001), and has no native oxide, interlayer, hydrogen or fixed charge. Both of the channel's faces end in Al and Ga. The insulator has just enough extra anions to take the electrons of the faces' cut bonds. The channel is an unstrained, ordered cell of eight atoms, and not a random alloy. The insulator was melted and quenched between the faces by the learned potential PET-MAD, with every mass set to 25 u, under restraints that keep the channel whole, its back bonds free of anions, the anions apart and the film unpolarised. Then r²SCAN relaxed it for up to about eight steps at one k-point, with the channel's inner planes held, and lined up the two sides by the potentials at their atoms. The insulator's edges are medians over 6 cells of the glass alone, which PET-MAD quenched and r²SCAN relaxed. They are from PBE0 with 1/ε∞ of exact exchange, in one snapshot of PET-MAD's zero-point and 300 K vibrations. The channel's edges are HSE06's at r²SCAN's lattice, with the valence edge raised as spin–orbit coupling raises r²SCAN's. The code is our DFT code, but for the channel's lattice and spin–orbit shift and the glass's ε∞, which are VASP's.", "check_against_measurements": {"summary": "This method failed its check, against internal photoemission from one group on 12 channels and photoemission from seven groups on silicon. Between channels, a change in the insulator's conduction edge over the channel's valence edge was 0.68 eV off (root mean square), where 0.5 was allowed and predicting no change gives 0.70. A change of insulator was 0.69 eV off for electrons, against 0.64, and 0.87 for holes, against 0.92. Without silica, both were about twice as far off as predicting no change. Against internal photoemission, the conduction edges of insulators other than silica lay 0.5 eV too low on silicon, on average, and 0.5 eV too high on germanium. Barriers for holes were 0.7 eV too high on average, and Al₂O₃'s and HfO₂'s on silicon 0.9 to 2.3 eV too high. Nine of the alloy channels weren't compared, SiGe among them. The channel's gap, which the barrier for electrons subtracts, is unchecked, as are the density, the permittivity and the bonds.", "properties": {}}, "caveats": ["The potential feels no long-range field, and it sets where the ions near the interface end up, and so the interface's dipole. Melting eight pairs again in r²SCAN moved their mean barriers by up to 0.7 eV, and the standard errors leave that out.", "A stack has a gap if r²SCAN gives it over 0.3 eV at its one k-point. The others are averaged in, and the mean is unsound if they are the majority.", "By our own rule, a cell is partly crystallised if its cations' strongest Bragg peak is over half a perfect crystal's. Glassy ones have 0.15 to 0.4 of it, and some lie between.", "The hybrid's gaps of these glasses can miss those of real films by about 2 eV either way. Silica's is 9.9 eV against a measured 8.9 (Afanas'ev and Stesmans, 2000)."], "this_stack": {"electron_barrier_ev": 1.291, "hole_barrier_ev": 3.616, "r2scan_gap_at_one_k_point_ev": 2.177}, "mean_of_all_stacks": {"electron_barrier_ev": 1.579, "hole_barrier_ev": 3.327, "percent_with_a_gap": 100.0}, "partly_crystallised": false, "strongest_bragg_peak_of_the_cations": 0.179, "mean_atom_of_the_channel_faces": {"bonds_to_insulator_anions": 2.062, "bonds_to_insulator_cations": 0.25, "bonds_along_the_face": 0.0, "share_with_under_four_bonds": 0.0}, "largest_force_left_ev_angstrom": 0.129, "quench_ps": 13.8, "structure_from_learned_potential": {"lattice_angstrom": [[11.347, 0.0, 0.0], [0.0, 11.347, 0.0], [0.0, 0.0, 32.413]], "sites_fractional": [["Al", 0.0344, 0.0352, 0.4371], ["Ga", 0.2625, 0.2263, 0.4361], ["Al", 0.0131, 0.5222, 0.4355], ["Ga", 0.2411, 0.7278, 0.4419], ["Al", 0.5347, 0.0356, 0.4433], ["Ga", 0.7374, 0.2538, 0.4256], ["Al", 0.5486, 0.5334, 0.4436], ["Ga", 0.7565, 0.7544, 0.4325], ["As", 0.1322, 0.3734, 0.3984], ["As", 0.3879, 0.115, 0.3916], ["As", 0.1287, 0.8745, 0.3976], ["As", 0.386, 0.6233, 0.3993], ["As", 0.6219, 0.3944, 0.3886], ["As", 0.8827, 0.1284, 0.3931], ["As", 0.6282, 0.8879, 0.3958], ["As", 0.8814, 0.6291, 0.3901], ["Al", 0.0062, 0.2568, 0.3506], ["Ga", 0.2515, 0.997, 0.3509], ["Al", 0.0072, 0.7578, 0.3498], ["Ga", 0.2566, 0.5012, 0.353], ["Al", 0.5008, 0.2538, 0.3494], ["Ga", 0.7541, 0.0021, 0.3497], ["Al", 0.5007, 0.7541, 0.3526], ["Ga", 0.7546, 0.5053, 0.3471], ["As", 0.1246, 0.125, 0.3063], ["As", 0.3754, 0.375, 0.3063], ["As", 0.1246, 0.625, 0.3063], ["As", 0.3754, 0.875, 0.3063], ["As", 0.6246, 0.125, 0.3063], ["As", 0.8754, 0.375, 0.3063], ["As", 0.6246, 0.625, 0.3063], ["As", 0.8754, 0.875, 0.3063], ["Al", 0.0, 0.0, 0.2626], ["Ga", 0.25, 0.25, 0.2626], ["Al", 0.0, 0.5, 0.2626], ["Ga", 0.25, 0.75, 0.2626], ["Al", 0.5, 0.0, 0.2626], ["Ga", 0.75, 0.25, 0.2626], ["Al", 0.5, 0.5, 0.2626], ["Ga", 0.75, 0.75, 0.2626], ["As", 0.1246, 0.375, 0.2188], ["As", 0.3754, 0.125, 0.2188], ["As", 0.1246, 0.875, 0.2188], ["As", 0.3754, 0.625, 0.2188], ["As", 0.6246, 0.375, 0.2188], ["As", 0.8754, 0.125, 0.2188], ["As", 0.6246, 0.875, 0.2188], ["As", 0.8754, 0.625, 0.2188], ["Al", 0.0, 0.25, 0.175], ["Ga", 0.25, 0.0, 0.175], ["Al", 0.0, 0.75, 0.175], ["Ga", 0.25, 0.5, 0.175], ["Al", 0.5, 0.25, 0.175], ["Ga", 0.75, 0.0, 0.175], ["Al", 0.5, 0.75, 0.175], ["Ga", 0.75, 0.5, 0.175], ["As", 0.1246, 0.125, 0.1313], ["As", 0.3754, 0.375, 0.1313], ["As", 0.1246, 0.625, 0.1313], ["As", 0.3754, 0.875, 0.1313], ["As", 0.6246, 0.125, 0.1313], ["As", 0.8754, 0.375, 0.1313], ["As", 0.6246, 0.625, 0.1313], ["As", 0.8754, 0.875, 0.1313], ["Al", 0.0065, 0.9964, 0.0864], ["Ga", 0.2518, 0.2455, 0.0872], ["Al", 0.0022, 0.5055, 0.0868], ["Ga", 0.2432, 0.7494, 0.0854], ["Al", 0.4999, 0.0025, 0.0864], ["Ga", 0.7492, 0.2502, 0.0864], ["Al", 0.5046, 0.4989, 0.0871], ["Ga", 0.7532, 0.7453, 0.0859], ["As", 0.1288, 0.3765, 0.0457], ["As", 0.385, 0.1348, 0.0419], ["As", 0.121, 0.873, 0.0378], ["As", 0.3788, 0.6254, 0.0443], ["As", 0.6253, 0.3749, 0.0413], ["As", 0.8863, 0.1282, 0.0436], ["As", 0.6245, 0.8727, 0.0432], ["As", 0.8878, 0.634, 0.0402], ["Al", 0.9828, 0.281, 0.9998], ["Ga", 0.2631, 0.9989, 0.0004], ["Al", 0.9668, 0.79, 0.9867], ["Ga", 0.2874, 0.4721, 0.0025], ["Al", 0.501, 0.2682, 0.9881], ["Ga", 0.7662, 0.9922, 0.0044], ["Al", 0.4747, 0.7662, 0.9986], ["Ga", 0.7737, 0.4857, 0.0008], ["O", 0.3734, 0.7099, 0.7617], ["O", 0.6985, 0.9502, 0.6572], ["Al", 0.3027, 0.232, 0.5301], ["O", 0.5316, 0.3398, 0.8634], ["O", 0.6865, 0.0706, 0.9594], ["Al", 0.9531, 0.3989, 0.8542], ["Hf", 0.4018, 0.0279, 0.8358], ["Al", 0.849, 0.1477, 0.7658], ["O", 0.8756, 0.5197, 0.8192], ["O", 0.4029, 0.8991, 0.9799], ["O", 0.1299, 0.2483, 0.5263], ["Hf", 0.3678, 0.5223, 0.7688], ["Al", 0.4764, 0.1282, 0.5922], ["Al", 0.5297, 0.9219, 0.5389], ["Al", 0.3378, 0.7471, 0.5418], ["O", 0.1114, 0.6268, 0.4583], ["O", 0.6048, 0.5777, 0.8802], ["Hf", 0.4856, 0.2875, 0.6851], ["O", 0.82, 0.3365, 0.8763], ["O", 0.0171, 0.7114, 0.6251], ["Al", 0.2645, 0.2765, 0.7342], ["O", 0.8241, 0.6561, 0.6852], ["Hf", 0.2129, 0.2974, 0.8339], ["O", 0.0711, 0.2735, 0.875], ["O", 0.8346, 0.7829, 0.7887], ["O", 0.9071, 0.3151, 0.6717], ["Hf", 0.5539, 0.2784, 0.4994], ["Al", 0.0576, 0.2615, 0.6691], ["O", 0.4566, 0.2103, 0.5471], ["O", 0.0099, 0.5041, 0.8922], ["Al", 0.4247, 0.7477, 0.812], ["O", 0.1812, 0.0533, 0.9558], ["O", 0.1399, 0.3352, 0.7074], ["O", 0.5609, 0.4747, 0.5982], ["Hf", 0.2194, 0.5039, 0.6773], ["O", 0.0327, 0.5507, 0.6909], ["Hf", 0.8122, 0.4267, 0.5208], ["Hf", 0.1012, 0.3736, 0.5686], ["Hf", 0.1329, 0.4165, 0.925], ["O", 0.1139, 0.3036, 0.6231], ["O", 0.3295, 0.1807, 0.8645], ["Hf", 0.7622, 0.2578, 0.9277], ["O", 0.5297, 0.4405, 0.4852], ["Hf", 0.6593, 0.2242, 0.8309], ["O", 0.469, 0.5941, 0.816], ["O", 0.0646, 0.9004, 0.7853], ["Hf", 0.684, 0.7698, 0.6789], ["Hf", 0.6716, 0.6758, 0.9212], ["Al", 0.8514, 0.168, 0.6686], ["O", 0.0843, 0.9857, 0.8769], ["Hf", 0.8116, 0.4672, 0.6807], ["O", 0.5948, 0.7866, 0.5364], ["Al", 0.1196, 0.6595, 0.5907], ["O", 0.8104, 0.2777, 0.793], ["Hf", 0.3784, 0.4808, 0.595], ["O", 0.3612, 0.2615, 0.4801], ["O", 0.1515, 0.1188, 0.458], ["O", 0.6388, 0.4196, 0.8027], ["O", 0.9984, 0.7444, 0.5338], ["O", 0.0711, 0.9864, 0.5557], ["O", 0.4435, 0.9742, 0.89], ["O", 0.3595, 0.0591, 0.6176], ["Al", 0.7204, 0.0116, 0.607], ["O", 0.5182, 0.9937, 0.4925], ["O", 0.7339, 0.5844, 0.5422], ["O", 0.8047, 0.7984, 0.4869], ["O", 0.8549, 0.4599, 0.7412], ["O", 0.5252, 0.2438, 0.6246], ["O", 0.0995, 0.5491, 0.5498], ["O", 0.6824, 0.9002, 0.7345], ["Hf", 0.5181, 0.9858, 0.9425], ["Al", 0.8897, 0.6798, 0.8279], ["O", 0.6493, 0.8704, 0.9218], ["Hf", 0.2338, 0.954, 0.5827], ["O", 0.6765, 0.3169, 0.5483], ["O", 0.9368, 0.5158, 0.4847], ["O", 0.011, 0.663, 0.7701], ["Al", 0.9702, 0.8075, 0.759], ["O", 0.7851, 0.9197, 0.8537], ["Al", 0.1131, 0.0932, 0.5144], ["O", 0.0187, 0.7239, 0.9436], ["O", 0.0601, 0.3953, 0.8098], ["O", 0.4509, 0.1518, 0.9484], ["O", 0.031, 0.7226, 0.8516], ["O", 0.5365, 0.6918, 0.9589], ["O", 0.98, 0.0165, 0.4873], ["Hf", 0.0339, 0.4997, 0.7586], ["O", 0.3657, 0.4087, 0.6553], ["O", 0.328, 0.1919, 0.6948], ["O", 0.659, 0.3713, 0.6784], ["O", 0.7643, 0.5668, 0.9533], ["O", 0.9935, 0.1128, 0.7631], ["O", 0.8621, 0.8973, 0.968], ["O", 0.7627, 0.1621, 0.624], ["Al", 0.661, 0.0285, 0.7046], ["O", 0.6499, 0.6429, 0.4601], ["O", 0.9982, 0.1086, 0.6695], ["O", 0.5256, 0.8698, 0.812], ["O", 0.3116, 0.4225, 0.8123], ["Al", 0.9764, 0.6925, 0.6747], ["O", 0.3923, 0.6167, 0.5608], ["O", 0.2909, 0.3653, 0.5611], ["O", 0.4142, 0.8813, 0.693], ["O", 0.2153, 0.2064, 0.7785], ["Hf", 0.422, 0.2895, 0.9085], ["O", 0.2066, 0.5431, 0.6166], ["Hf", 0.1444, 0.8625, 0.8399], ["O", 0.9912, 0.8367, 0.7035], ["O", 0.6061, 0.1736, 0.4505], ["O", 0.7597, 0.3273, 0.4754], ["Al", 0.4149, 0.7365, 0.71], ["O", 0.9274, 0.3625, 0.5576], ["O", 0.3987, 0.3702, 0.7355], ["Al", 0.9727, 0.6592, 0.9], ["Al", 0.6729, 0.587, 0.5941], ["Al", 0.0704, 0.9709, 0.6843], ["Al", 0.784, 0.4293, 0.7882], ["O", 0.2105, 0.7755, 0.5746], ["Al", 0.5559, 0.4868, 0.8429], ["Hf", 0.3258, 0.019, 0.6784], ["O", 0.1928, 0.5302, 0.9619], ["O", 0.777, 0.4811, 0.6185], ["Hf", 0.0745, 0.1204, 0.9157], ["O", 0.2755, 0.3835, 0.8919], ["O", 0.3068, 0.7994, 0.8414], ["Hf", 0.6747, 0.3298, 0.6093], ["O", 0.5396, 0.1207, 0.6977], ["O", 0.9002, 0.1201, 0.9257], ["O", 0.2424, 0.0036, 0.8097], ["O", 0.5598, 0.6843, 0.7049], ["O", 0.2058, 0.5194, 0.7453], ["O", 0.384, 0.3645, 0.97], ["Hf", 0.7857, 0.9782, 0.9098], ["O", 0.7839, 0.1268, 0.7145], ["O", 0.2972, 0.7613, 0.4912], ["O", 0.0761, 0.2749, 0.9561], ["O", 0.6618, 0.7124, 0.6231], ["O", 0.8537, 0.3431, 0.9765], ["O", 0.1792, 0.9522, 0.6451], ["O", 0.2609, 0.08, 0.5371], ["O", 0.5862, 0.0244, 0.5791], ["O", 0.3202, 0.6361, 0.6862], ["O", 0.8293, 0.686, 0.8795], ["Hf", 0.6985, 0.906, 0.8002], ["Al", 0.1346, 0.0537, 0.7719], ["Hf", 0.9243, 0.8975, 0.5308], ["O", 0.8182, 0.9452, 0.574], ["Al", 0.0395, 0.6211, 0.5073], ["O", 0.5211, 0.1344, 0.8124], ["O", 0.1811, 0.014, 0.72], ["O", 0.6004, 0.309, 0.9439], ["Al", 0.6917, 0.7059, 0.5096], ["O", 0.6954, 0.1341, 0.8829], ["O", 0.7362, 0.0753, 0.7938], ["O", 0.3904, 0.8863, 0.5595]]}, "structure_after_r2scan": {"lattice_angstrom": [[11.347, 0.0, 0.0], [0.0, 11.347, 0.0], [0.0, 0.0, 32.413]], "sites_fractional": [["Al", 0.0219, 0.0266, 0.4361], ["Ga", 0.244, 0.2215, 0.4365], ["Al", 0.0015, 0.518, 0.4397], ["Ga", 0.2314, 0.7201, 0.4438], ["Al", 0.5301, 0.0369, 0.4429], ["Ga", 0.7386, 0.2496, 0.4257], ["Al", 0.5434, 0.5163, 0.4425], ["Ga", 0.7452, 0.745, 0.4339], ["As", 0.1222, 0.3723, 0.3999], ["As", 0.3805, 0.1161, 0.3933], ["As", 0.1254, 0.8683, 0.3984], ["As", 0.379, 0.6165, 0.4011], ["As", 0.6223, 0.3875, 0.3878], ["As", 0.8772, 0.1223, 0.3916], ["As", 0.6214, 0.8836, 0.3976], ["As", 0.8767, 0.6264, 0.3921], ["Al", 0.002, 0.2536, 0.3505], ["Ga", 0.2483, 0.9937, 0.351], ["Al", 0.0034, 0.754, 0.3501], ["Ga", 0.2518, 0.4978, 0.3532], ["Al", 0.4972, 0.2502, 0.3493], ["Ga", 0.749, 0.9973, 0.3493], ["Al", 0.4951, 0.7488, 0.3532], ["Ga", 0.753, 0.5034, 0.347], ["As", 0.1246, 0.125, 0.3063], ["As", 0.3754, 0.375, 0.3063], ["As", 0.1246, 0.625, 0.3063], ["As", 0.3754, 0.875, 0.3063], ["As", 0.6246, 0.125, 0.3063], ["As", 0.8754, 0.375, 0.3063], ["As", 0.6246, 0.625, 0.3063], ["As", 0.8754, 0.875, 0.3063], ["Al", 0.0, 0.0, 0.2626], ["Ga", 0.25, 0.25, 0.2626], ["Al", 0.0, 0.5, 0.2626], ["Ga", 0.25, 0.75, 0.2626], ["Al", 0.5, 0.0, 0.2626], ["Ga", 0.75, 0.25, 0.2626], ["Al", 0.5, 0.5, 0.2626], ["Ga", 0.75, 0.75, 0.2626], ["As", 0.1246, 0.375, 0.2188], ["As", 0.3754, 0.125, 0.2188], ["As", 0.1246, 0.875, 0.2188], ["As", 0.3754, 0.625, 0.2188], ["As", 0.6246, 0.375, 0.2188], ["As", 0.8754, 0.125, 0.2188], ["As", 0.6246, 0.875, 0.2188], ["As", 0.8754, 0.625, 0.2188], ["Al", 0.0, 0.25, 0.175], ["Ga", 0.25, 0.0, 0.175], ["Al", 0.0, 0.75, 0.175], ["Ga", 0.25, 0.5, 0.175], ["Al", 0.5, 0.25, 0.175], ["Ga", 0.75, 0.0, 0.175], ["Al", 0.5, 0.75, 0.175], ["Ga", 0.75, 0.5, 0.175], ["As", 0.1246, 0.125, 0.1313], ["As", 0.3754, 0.375, 0.1313], ["As", 0.1246, 0.625, 0.1313], ["As", 0.3754, 0.875, 0.1313], ["As", 0.6246, 0.125, 0.1313], ["As", 0.8754, 0.375, 0.1313], ["As", 0.6246, 0.625, 0.1313], ["As", 0.8754, 0.875, 0.1313], ["Al", 0.006, 0.996, 0.0863], ["Ga", 0.2511, 0.246, 0.0879], ["Al", 0.0016, 0.5056, 0.0868], ["Ga", 0.2423, 0.7491, 0.0858], ["Al", 0.4992, 0.0022, 0.0865], ["Ga", 0.7477, 0.251, 0.0867], ["Al", 0.5029, 0.4991, 0.087], ["Ga", 0.7529, 0.7447, 0.0865], ["As", 0.1245, 0.373, 0.0462], ["As", 0.3811, 0.1331, 0.0421], ["As", 0.1172, 0.8685, 0.0378], ["As", 0.3727, 0.6213, 0.0445], ["As", 0.621, 0.3724, 0.0412], ["As", 0.8823, 0.1269, 0.0441], ["As", 0.6215, 0.8689, 0.0439], ["As", 0.8837, 0.6318, 0.0403], ["Al", 0.9762, 0.2786, 0.0005], ["Ga", 0.2585, 0.9961, 0.0011], ["Al", 0.96, 0.7845, 0.9872], ["Ga", 0.2791, 0.468, 0.0024], ["Al", 0.4939, 0.2648, 0.9888], ["Ga", 0.762, 0.99, 0.0051], ["Al", 0.4708, 0.7619, 1.0], ["Ga", 0.7678, 0.4839, 0.001], ["O", 0.3528, 0.7129, 0.766], ["O", 0.6781, 0.9453, 0.6574], ["Al", 0.2708, 0.2342, 0.5325], ["O", 0.518, 0.331, 0.8646], ["O", 0.681, 0.0678, 0.9605], ["Al", 0.9407, 0.3901, 0.8551], ["Hf", 0.3843, 0.0141, 0.8391], ["Al", 0.8312, 0.1415, 0.7667], ["O", 0.8633, 0.5099, 0.8187], ["O", 0.3993, 0.8958, 0.9822], ["O", 0.0963, 0.2441, 0.5256], ["Hf", 0.3485, 0.5208, 0.7676], ["Al", 0.4492, 0.1233, 0.5948], ["Al", 0.504, 0.9329, 0.5371], ["Al", 0.3272, 0.7482, 0.5431], ["O", 0.1037, 0.6188, 0.463], ["O", 0.5868, 0.5694, 0.8812], ["Hf", 0.4705, 0.2788, 0.6863], ["O", 0.8075, 0.3287, 0.8769], ["O", 0.0006, 0.7087, 0.6277], ["Al", 0.2483, 0.2643, 0.7346], ["O", 0.8055, 0.6475, 0.6853], ["Hf", 0.2015, 0.2886, 0.8342], ["O", 0.0591, 0.2668, 0.8758], ["O", 0.8162, 0.7772, 0.7898], ["O", 0.8856, 0.3106, 0.6727], ["Hf", 0.5188, 0.2494, 0.5], ["Al", 0.0367, 0.2598, 0.6683], ["O", 0.4213, 0.2142, 0.5527], ["O", 0.9959, 0.4975, 0.8926], ["Al", 0.4079, 0.7411, 0.8162], ["O", 0.175, 0.0513, 0.9568], ["O", 0.1277, 0.3245, 0.7057], ["O", 0.5365, 0.4597, 0.5976], ["Hf", 0.2101, 0.4903, 0.6815], ["O", 0.0222, 0.5477, 0.694], ["Hf", 0.7815, 0.4228, 0.516], ["Hf", 0.0604, 0.3697, 0.5662], ["Hf", 0.1224, 0.4131, 0.9247], ["O", 0.0813, 0.3116, 0.6216], ["O", 0.3125, 0.1694, 0.8671], ["Hf", 0.7538, 0.2513, 0.9293], ["O", 0.5418, 0.4137, 0.4827], ["Hf", 0.6443, 0.2153, 0.8327], ["O", 0.4456, 0.5868, 0.8181], ["O", 0.0466, 0.8936, 0.7871], ["Hf", 0.6686, 0.7649, 0.6795], ["Hf", 0.6599, 0.6694, 0.9207], ["Al", 0.833, 0.163, 0.6683], ["O", 0.0654, 0.9765, 0.8798], ["Hf", 0.784, 0.4582, 0.6816], ["O", 0.5565, 0.794, 0.5281], ["Al", 0.1088, 0.6589, 0.5955], ["O", 0.7907, 0.2712, 0.7934], ["Hf", 0.3526, 0.4752, 0.595], ["O", 0.3372, 0.2596, 0.4828], ["O", 0.1366, 0.1109, 0.4587], ["O", 0.6193, 0.417, 0.803], ["O", 0.9821, 0.7471, 0.5343], ["O", 0.0455, 0.9839, 0.5561], ["O", 0.4347, 0.9669, 0.8929], ["O", 0.3331, 0.0532, 0.6198], ["Al", 0.6974, 0.0075, 0.607], ["O", 0.4982, 0.0323, 0.4956], ["O", 0.6994, 0.5826, 0.543], ["O", 0.7804, 0.7946, 0.4893], ["O", 0.8336, 0.4544, 0.7415], ["O", 0.5135, 0.2305, 0.6267], ["O", 0.0788, 0.5487, 0.556], ["O", 0.6693, 0.894, 0.7351], ["Hf", 0.5131, 0.9811, 0.9444], ["Al", 0.8801, 0.6715, 0.8267], ["O", 0.6452, 0.8652, 0.9238], ["Hf", 0.2076, 0.9516, 0.583], ["O", 0.6531, 0.2972, 0.5444], ["O", 0.9226, 0.5193, 0.4888], ["O", 0.9892, 0.6585, 0.7738], ["Al", 0.9509, 0.8031, 0.7606], ["O", 0.7718, 0.9155, 0.8542], ["Al", 0.0881, 0.0877, 0.514], ["O", 0.0059, 0.716, 0.9436], ["O", 0.0469, 0.3875, 0.8111], ["O", 0.4434, 0.1454, 0.9499], ["O", 0.0188, 0.715, 0.8525], ["O", 0.5293, 0.6861, 0.96], ["O", 0.9611, 0.0081, 0.4858], ["Hf", 0.0105, 0.4946, 0.7611], ["O", 0.3429, 0.3919, 0.6531], ["O", 0.3145, 0.1743, 0.6974], ["O", 0.6345, 0.3677, 0.6822], ["O", 0.7578, 0.5664, 0.9534], ["O", 0.9756, 0.1066, 0.7659], ["O", 0.8579, 0.8948, 0.9695], ["O", 0.7457, 0.1559, 0.6236], ["Al", 0.6479, 0.0226, 0.7061], ["O", 0.6389, 0.6306, 0.4606], ["O", 0.9807, 0.1057, 0.6692], ["O", 0.5123, 0.8596, 0.815], ["O", 0.3018, 0.4082, 0.8105], ["Al", 0.9584, 0.6835, 0.6767], ["O", 0.3773, 0.6163, 0.5634], ["O", 0.2531, 0.3705, 0.5605], ["O", 0.3885, 0.8679, 0.6936], ["O", 0.1976, 0.1964, 0.7788], ["Hf", 0.4088, 0.2811, 0.9098], ["O", 0.2053, 0.5604, 0.6244], ["Hf", 0.1278, 0.8578, 0.842], ["O", 0.9691, 0.8304, 0.7051], ["O", 0.6093, 0.1712, 0.4516], ["O", 0.8003, 0.3213, 0.4705], ["Al", 0.4047, 0.7292, 0.7153], ["O", 0.8862, 0.3656, 0.5585], ["O", 0.3742, 0.3648, 0.7337], ["Al", 0.957, 0.6516, 0.9003], ["Al", 0.6455, 0.5762, 0.595], ["Al", 0.0459, 0.9646, 0.6849], ["Al", 0.7646, 0.4227, 0.7889], ["O", 0.1958, 0.7729, 0.5757], ["Al", 0.5355, 0.4793, 0.8437], ["Hf", 0.2983, 0.0056, 0.6795], ["O", 0.1826, 0.5245, 0.962], ["O", 0.749, 0.4715, 0.6194], ["Hf", 0.0663, 0.1163, 0.9169], ["O", 0.2646, 0.3767, 0.8919], ["O", 0.2949, 0.8038, 0.8458], ["Hf", 0.6549, 0.3191, 0.6048], ["O", 0.5322, 0.1208, 0.7023], ["O", 0.8927, 0.1163, 0.9275], ["O", 0.2223, 0.9985, 0.8119], ["O", 0.5519, 0.6854, 0.7108], ["O", 0.1818, 0.51, 0.7494], ["O", 0.3753, 0.3592, 0.9704], ["Hf", 0.7797, 0.9735, 0.9104], ["O", 0.7723, 0.1181, 0.7147], ["O", 0.2877, 0.7612, 0.4925], ["O", 0.0698, 0.2724, 0.957], ["O", 0.6321, 0.6998, 0.6252], ["O", 0.8464, 0.3399, 0.9772], ["O", 0.1525, 0.9432, 0.6456], ["O", 0.2331, 0.0822, 0.5392], ["O", 0.5618, 0.0235, 0.5799], ["O", 0.3328, 0.5978, 0.7003], ["O", 0.8156, 0.6777, 0.8782], ["Hf", 0.6826, 0.8992, 0.8017], ["Al", 0.1155, 0.0453, 0.7735], ["Hf", 0.8996, 0.8934, 0.5299], ["O", 0.7919, 0.9375, 0.5738], ["Al", 0.0261, 0.6206, 0.5112], ["O", 0.5062, 0.12, 0.8173], ["O", 0.1568, 0.0034, 0.721], ["O", 0.5931, 0.3035, 0.9454], ["Al", 0.6627, 0.7033, 0.5098], ["O", 0.6865, 0.1271, 0.8841], ["O", 0.7185, 0.0682, 0.7939], ["O", 0.3679, 0.894, 0.559]]}, "definitions": "The barrier for holes is the channel's valence edge less the insulator's, and that for electrons is the insulator's conduction edge less the channel's. By our own rule, the glass's valence edge passes over one filled level for every 20 anions, which in oxides usually puts it 0.2 to 0.7 eV under the highest, and with nitrogen can put it further. Its conduction edge passes over up to as many empty levels that are spread over fewer than ten atoms.", "run_times": ["r²SCAN and HSE06 on the channel's crystal in our DFT code (8 atoms): 41 s on 16 vCPUs (AMD EPYC).", "melt, quench and vibrations of the glass with PET-MAD, 6 runs (110 atoms): 1,183 to 3,055 s each on 4 vCPUs (AMD EPYC, Intel Xeon).", "r²SCAN relaxation of the glass in our DFT code, 6 runs (110 atoms): 103 to 421 s each on 16 vCPUs (AMD EPYC, Intel Xeon).", "levels of the glass in our DFT code, once with HSE06 and twice with dielectric-dependent PBE0, 6 runs (110 atoms): 289 to 497 s each on 16 vCPUs (AMD EPYC).", "melt and quench of the insulator on the channel with PET-MAD, 10 runs (243 atoms): 685 to 2,517 s each on 16 vCPUs (AMD EPYC, Intel Xeon).", "r²SCAN relaxation of the stack in our DFT code, 10 runs (243 atoms): 217 to 329 s each on 16 vCPUs (AMD EPYC)."]}